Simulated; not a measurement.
{"series": "the vacancy at site 208 in a stack of SiO₂ on Si(001) (model 3), and in stacks of the same bonding, by the stack's biaxial strain", "what_changes": "the stack's biaxial strain", "about": "These values are gathered from the members' own records, and the series may have further members that aren't given here. A pair of members is compared in the methods that have both. The methods disagree on it if two put it in opposite orders, each by more than any stated margin, and it's otherwise too close to tell if one is within that margin. Signs are counted likewise. A percentage is null where the mean size is within the margin. Agreement between methods doesn't show that they're right.", "quantities": [{"quantity": "the formation energy of charge 0, in eV, with atoms exchanged with their elements", "methods_and_checks": [{"for": ["-1.5%: a vacancy of O, 0.3 Å into the Si from interface 1, squeezed Si(001) under SiO₂ (at O208, which was bonded to two Si), from the valence edge of Si"], "about": "Plane-wave PAW DFT, with waves that fade out about a cutoff of 510 eV and end at 561, the one k-point (¼, ¼, ¼) and 0.01 eV of Gaussian smearing. The meta-GGA r²SCAN and the screened hybrid HSE06 each relaxed all the atoms, at a fixed lattice. Each cell is a periodic stack of 200 to 350 atoms or so, and a charge's images are corrected for in a model of layered dielectrics. Each charge has the lowest form that a search found near that site with the charge kept at the defect. Where a level lies outside the stack's gap, one of its charges is only metastable, and may lie several eV over a form that gives its carrier to the bands. A layer's band edges are calculated apart, in the same functional on a k-mesh, and lined up by the potential at its inner atoms. They are the bulk material's, and lack a thin layer's confinement, though a monolayer's are those of the lone sheet. A crystal's have r²SCAN's shift from spin–orbit coupling, which nothing else has, and a glass's lie in the tails of its bands. Against 10 measured levels of dangling bonds at Si and SiC under SiO₂, HSE06 was 0.58 eV off on average (28% of the gap). That failed our check, as it did no better between like cases than predicting no change. On Si its +1/0 levels were on average 0.31 eV too low (28%), and its 0/−1 levels 0.13 eV too high (12%). On SiC those of a C adatom over a second-layer C, which may not be the measured centre, were 2.01 eV too high (62%). Against 46 measured levels of main-group defects in bulk crystals, placed in the middle of such stacks' channels, HSE06 gave a value for 43, and was 0.13 eV off on average (7% of the gap). That missed our marks, but beat predicting no change between like cases. Against 24 measured levels of transition metals placed likewise, HSE06 was 0.18 eV off on average (13% of the gap). That passed our check. Against 9 measured levels in insulators, which are less surely assigned, HSE06 gave a value for 7, and was 0.54 eV off on average (8% of the insulator's calculated gap), mostly too low. That missed our marks, but beat predicting no change between like cases. Against 36 measured valence offsets at insulators, HSE06 was 0.73 eV off on average (36% of their size), mostly too low. That missed our marks, but beat predicting no change between like cases. HSE06's isotropic hyperfine couplings were a median of 22% from 9 measured ones. That missed our marks, but beat predicting no change between like cases. On SiO₂ on squeezed Si(001): The disorder of so small a cell leaves a built-in field of about 0.5 V/nm in the film, in HSE06, which shifts its levels with depth."}, {"for": ["0%: a vacancy of O, 0.3 Å into the Si from interface 1, Si(001) under SiO₂ (at O208, which was bonded to two Si), from the valence edge of Si"], "about": "Plane-wave PAW DFT, with waves that fade out about a cutoff of 510 eV and end at 561, the one k-point (¼, ¼, ¼) and 0.01 eV of Gaussian smearing. The meta-GGA r²SCAN and the screened hybrid HSE06 each relaxed all the atoms, at a fixed lattice. Each cell is a periodic stack of 200 to 350 atoms or so, and a charge's images are corrected for in a model of layered dielectrics. Each charge has the lowest form that a search found near that site with the charge kept at the defect. Where a level lies outside the stack's gap, one of its charges is only metastable, and may lie several eV over a form that gives its carrier to the bands. A layer's band edges are calculated apart, in the same functional on a k-mesh, and lined up by the potential at its inner atoms. They are the bulk material's, and lack a thin layer's confinement, though a monolayer's are those of the lone sheet. A crystal's have r²SCAN's shift from spin–orbit coupling, which nothing else has, and a glass's lie in the tails of its bands. Against 10 measured levels of dangling bonds at Si and SiC under SiO₂, HSE06 was 0.58 eV off on average (28% of the gap). That failed our check, as it did no better between like cases than predicting no change. On Si its +1/0 levels were on average 0.31 eV too low (28%), and its 0/−1 levels 0.13 eV too high (12%). On SiC those of a C adatom over a second-layer C, which may not be the measured centre, were 2.01 eV too high (62%). Against 46 measured levels of main-group defects in bulk crystals, placed in the middle of such stacks' channels, HSE06 gave a value for 43, and was 0.13 eV off on average (7% of the gap). That missed our marks, but beat predicting no change between like cases. Against 24 measured levels of transition metals placed likewise, HSE06 was 0.18 eV off on average (13% of the gap). That passed our check. Against 9 measured levels in insulators, which are less surely assigned, HSE06 gave a value for 7, and was 0.54 eV off on average (8% of the insulator's calculated gap), mostly too low. That missed our marks, but beat predicting no change between like cases. Against 36 measured valence offsets at insulators, HSE06 was 0.73 eV off on average (36% of their size), mostly too low. That missed our marks, but beat predicting no change between like cases. HSE06's isotropic hyperfine couplings were a median of 22% from 9 measured ones. That missed our marks, but beat predicting no change between like cases. On SiO₂ on Si(001) (model 3): The disorder of so small a cell leaves a built-in field of about 0.5 V/nm in the film, in HSE06, which shifts its levels with depth."}, {"for": ["+1.5%: a vacancy of O, 0.3 Å into the Si from interface 1, stretched Si(001) under SiO₂ (at O208, which was bonded to two Si), from the valence edge of Si"], "about": "Plane-wave PAW DFT, with waves that fade out about a cutoff of 510 eV and end at 561, the one k-point (¼, ¼, ¼) and 0.01 eV of Gaussian smearing. The meta-GGA r²SCAN and the screened hybrid HSE06 each relaxed all the atoms, at a fixed lattice. Each cell is a periodic stack of 200 to 350 atoms or so, and a charge's images are corrected for in a model of layered dielectrics. Each charge has the lowest form that a search found near that site with the charge kept at the defect. Where a level lies outside the stack's gap, one of its charges is only metastable, and may lie several eV over a form that gives its carrier to the bands. A layer's band edges are calculated apart, in the same functional on a k-mesh, and lined up by the potential at its inner atoms. They are the bulk material's, and lack a thin layer's confinement, though a monolayer's are those of the lone sheet. A crystal's have r²SCAN's shift from spin–orbit coupling, which nothing else has, and a glass's lie in the tails of its bands. Against 10 measured levels of dangling bonds at Si and SiC under SiO₂, HSE06 was 0.58 eV off on average (28% of the gap). That failed our check, as it did no better between like cases than predicting no change. On Si its +1/0 levels were on average 0.31 eV too low (28%), and its 0/−1 levels 0.13 eV too high (12%). On SiC those of a C adatom over a second-layer C, which may not be the measured centre, were 2.01 eV too high (62%). Against 46 measured levels of main-group defects in bulk crystals, placed in the middle of such stacks' channels, HSE06 gave a value for 43, and was 0.13 eV off on average (7% of the gap). That missed our marks, but beat predicting no change between like cases. Against 24 measured levels of transition metals placed likewise, HSE06 was 0.18 eV off on average (13% of the gap). That passed our check. Against 9 measured levels in insulators, which are less surely assigned, HSE06 gave a value for 7, and was 0.54 eV off on average (8% of the insulator's calculated gap), mostly too low. That missed our marks, but beat predicting no change between like cases. Against 36 measured valence offsets at insulators, HSE06 was 0.73 eV off on average (36% of their size), mostly too low. That missed our marks, but beat predicting no change between like cases. HSE06's isotropic hyperfine couplings were a median of 22% from 9 measured ones. That missed our marks, but beat predicting no change between like cases. On SiO₂ on stretched Si(001): The disorder of so small a cell leaves a built-in field of about 0.5 V/nm in the film, in HSE06, which shifts its levels with depth."}], "members": [{"member": "-1.5%: a vacancy of O, 0.3 Å into the Si from interface 1, squeezed Si(001) under SiO₂ (at O208, which was bonded to two Si), from the valence edge of Si", "HSE06": 4.74, "HISS": 5.15, "r²SCAN": 4.92}, {"member": "0%: a vacancy of O, 0.3 Å into the Si from interface 1, Si(001) under SiO₂ (at O208, which was bonded to two Si), from the valence edge of Si", "HSE06": 4.97, "HISS": 5.38, "r²SCAN": 5.14}, {"member": "+1.5%: a vacancy of O, 0.3 Å into the Si from interface 1, stretched Si(001) under SiO₂ (at O208, which was bonded to two Si), from the valence edge of Si", "HSE06": 5.17, "HISS": 5.59, "r²SCAN": 5.33}], "agreement": {"margin": 0.05, "all methods": {"on_each_member's_sign": {"agree": 3, "disagree": 0}, "on_each_pair's_order": {"agree": 3, "disagree": 0}}, "HISS against HSE06": {"on_each_member's_sign": {"agree": 3, "disagree": 0}, "on_each_pair's_order": {"agree": 3, "disagree": 0}, "mean_difference": 0.413, "mean_absolute_difference_as_percent_of_the_mean_size": 8.3, "mean_absolute_difference_in_changes_between_members_as_percent_of_their_mean_size": 2.3}, "r²SCAN against HSE06": {"on_each_member's_sign": {"agree": 3, "disagree": 0}, "on_each_pair's_order": {"agree": 3, "disagree": 0}, "mean_difference": 0.17, "mean_absolute_difference_as_percent_of_the_mean_size": 3.4, "mean_absolute_difference_in_changes_between_members_as_percent_of_their_mean_size": 4.7}}}]}